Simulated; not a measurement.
{"formula": "TlBiSe2", "space_group": "R-3m", "property": "phonon spectrum", "method": {"name": "harmonic phonons by finite displacements in r²SCAN+rVV10", "program": "The DFT code for the forces and phonopy 4.13 for the interpolation, with our own scripts for the force constants and sums", "known_error": "In our tests of r²SCAN on insulators without moments, the highest optical frequency at Γ, without any longitudinal shift, was typically 1.3% from the measured one (91 crystals) and the entropy at 298 K 1.2% (62), with nine in ten within about 6 and 4%, but one soft polar mode was 30% too low."}, "notes": ["The force constants are from frozen waves at 4 distinct wavevectors, on a superlattice that is at least 8 Å across.", "The LO–TO splitting is from Born charges and ε∞ found by perturbation theory with r²SCAN.", "The optical frequencies at Γ are without the shift of the longitudinal modes.", "On a superlattice under 10 Å across the displacements may be off by 5% or more, since it has few of the long waves on which they rest.", "The sums over the modes are given whether or not the crystal survives to each temperature, and leave out anharmonicity and thermal expansion.", "An instability between the calculated wavevectors could be missed, as could a weak one to a uniform strain.", "The Debye temperature is that of a Debye spectrum with the same mean frequency, and can lie far from the usual one, which rests on the sound waves.", "The dispersion's lines are in the reciprocal axes of the conventional cell, and run from Γ up to the wave that doubles the primitive cell. A point with * is interpolated, which is least sure for the lowest branches, and can make a real mode imaginary. At ζ = 0 the longitudinal modes have their shift for that direction. On a superlattice under 10 Å across, a low mode with * can be off by half or more, as one was in our test of HfVGe.", "Wavevectors q are in the reciprocal axes of the conventional cell.", "The vibrations are calculated without spin–orbit coupling, which can shift them with such heavy atoms.", "The remaining notes are on the crystal's structure and ground state.", "The ground state's two gaps alone don't show whether spin–orbit coupling has inverted the bands.", "Without spin–orbit coupling, the gap in r²SCAN+rVV10 of a compound of Pb, Bi or Po can be far wider than the real one, as it is in PbTe and Bi₂Te₃.", "With spin–orbit coupling a gap in r²SCAN+rVV10 is usually too narrow, unless the bands are inverted, so it needn't be nearer the real one than the gap without."], "structure": {"cell": {"a": 4.248, "c": 22.634}, "sites": [["Tl", "3a", 0, 0, 0], ["Bi", "3b", 0, 0, 0.5], ["Se", "6c", 0, 0, 0.2396]], "relaxed_in": "r²SCAN+rVV10", "starting_structure": "a calculated one from the Materials Project"}, "values": {"has_imaginary_modes": false, "highest_frequency_cm-1": 168, "optical_frequencies_at_gamma_cm-1": [44, 44, 51, 66, 66, 133, 133, 133, 150], "highest_longitudinal_frequency_at_gamma_cm-1": 161, "frequencies_at_zone_boundary_cm-1": {"q = (0, 0, 3/2)": [29, 29, 35, 35, 49, 62, 90, 90, 130, 130, 153, 168], "q = (0, 1/2, 1)": [32, 33, 43, 48, 52, 77, 77, 90, 118, 129, 129, 148], "q = (1/2, 0, 1/2)": [38, 41, 47, 48, 52, 82, 93, 109, 118, 124, 140, 145]}, "dispersion_cm-1": {"(ζ, 0, 0)": {"ζ = 0": [0, 0, 0, 44, 44, 51, 66, 133, 133, 133, 150, 154], "ζ = 3/8*": [36, 40, 44, 47, 55, 82, 94, 107, 120, 121, 129, 153], "ζ = 3/4*": [32, 34, 42, 43, 56, 75, 97, 118, 124, 128, 137, 143], "ζ = 9/8*": [31, 32, 40, 40, 47, 61, 88, 110, 126, 128, 147, 160], "ζ = 3/2": [32, 33, 43, 48, 52, 77, 77, 90, 118, 129, 129, 148]}, "(ζ, ζ, 0)": {"ζ = 0": [0, 0, 0, 44, 44, 51, 66, 133, 133, 133, 150, 154], "ζ = 1/6*": [33, 37, 44, 47, 60, 75, 102, 110, 117, 126, 130, 150], "ζ = 1/4*": [38, 40, 43, 47, 60, 81, 103, 109, 114, 120, 132, 139], "ζ = 1/3*": [38, 42, 43, 49, 74, 75, 111, 114, 116, 118, 121, 123], "ζ = 1/2": [32, 33, 43, 48, 52, 77, 77, 90, 118, 129, 129, 148]}, "(0, 0, ζ)": {"ζ = 0": [0, 0, 0, 44, 44, 66, 66, 83, 133, 133, 150, 161], "ζ = 3/8*": [10, 10, 15, 43, 43, 69, 69, 81, 132, 132, 150, 162], "ζ = 3/4*": [19, 19, 29, 41, 41, 76, 77, 77, 132, 132, 151, 165], "ζ = 9/8*": [26, 26, 37, 37, 42, 68, 86, 86, 131, 131, 152, 167], "ζ = 3/2": [29, 29, 35, 35, 49, 62, 90, 90, 130, 130, 153, 168]}}, "density_of_states": {"bin_width_cm-1": 10, "percent_of_modes": [0, 0, 1, 14, 18, 5, 4, 4, 5, 5, 5, 12, 14, 5, 5, 2, 0]}, "mean_frequency_cm-1": 85, "mean_frequency_by_element_cm-1": {"Tl": 44, "Bi": 69, "Se": 113}, "debye_temperature_of_the_mean_frequency_K": 163, "widest_gap_cm-1": 0, "zero_point_energy_meV_per_atom": 15.8, "vibrational_free_energy_meV_per_atom": {"50 K": 14, "100 K": 4, "200 K": -31, "298 K": -78, "600 K": -266, "1000 K": -576}, "vibrational_entropy_J_per_K_mol_atoms": {"50 K": 11.7, "100 K": 24.8, "200 K": 40.8, "298 K": 50.5, "600 K": 67.8, "1000 K": 80.5}, "isochoric_heat_capacity_J_per_K_mol_atoms": {"50 K": 15.5, "100 K": 21.7, "200 K": 24.0, "298 K": 24.5, "600 K": 24.8, "1000 K": 24.9}, "isochoric_specific_heat_at_298_K_J_per_g_K": 0.172, "mean_on_site_force_constant_N_per_m": {"Tl": 25, "Bi": 72, "Se": 63}, "rms_displacement_along_one_axis_at_298_K_Å": {"Tl": 0.148, "Bi": 0.112, "Se": 0.102}, "rms_displacement_along_one_axis_at_0_K_Å": {"Tl": 0.045, "Bi": 0.038, "Se": 0.045}, "rms_displacement_by_axis_at_298_K_Å": {"Tl": {"c": 0.147, "perpendicular to c": 0.149}, "Bi": {"c": 0.12, "perpendicular to c": 0.107}, "Se": {"c": 0.108, "perpendicular to c": 0.099}}}, "ground_state": {"method": "r²SCAN+rVV10", "program": "dft", "energy_above_hull_meV_per_atom": 0, "magnetic_order": "none"}, "notes_on_the_results": {"notes": ["The zone's boundary is listed only where a wave doubles the cell. The softest mode there has 79% of its kinetic energy on Bi and 21% on Se, and moves the atoms mostly perpendicular to c. Bi moves furthest.", "The spectrum has no gap wider than 6 cm⁻¹."]}, "run_times": {"this_property": ["r²SCAN+rVV10 single point (4 atoms, 512 k-points): 11 s on 4 vCPUs (AMD EPYC).", "r²SCAN+rVV10 single point, 18 runs: from 10 s (4 atoms, 512 k-points) to 23 s (8 atoms, 256 k-points) on 16 vCPUs (AMD EPYC), summing to 4.9 min.", "r²SCAN DFPT permittivity and Born charges with their ground state (4 atoms, 392 k-points, further k-points of its own for the field's response): 33 s on 16 vCPUs (AMD EPYC).", "phonopy, phonon spectrum and thermal properties from given force constants (4 atoms): 2 s on 4 vCPUs (Intel Xeon).", "phonopy, phonon density of states from given force constants (4 atoms): 2 s on 4 vCPUs (Intel Xeon).", "phonopy, phonon dispersion from given force constants (4 atoms): 2 s on 4 vCPUs (Intel Xeon).", "Together these used 88 vCPU-minutes."]}}